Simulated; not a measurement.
{"formula": "RbCu2HfCl8", "space_group": "P-1", "property": "magnetic ground state among collinear orders", "method": {"name": "r²SCAN+rVV10", "program": "dft", "known_error": "On insulators without a U in our tests, it told rightly whether a magnet has a net moment or is an antiferromagnet in 124 of 135, missed measured ordered moments by 0.4 μB on average, and gave an order to 9 of 22 that really have none. Its competing phases and elements may have used any of our builds. Put on one zero, their energies agreed within 0.13 meV per atom in nine of ten, but about one magnetic run in fifty ended in another state."}, "notes": ["The moments are spins alone, and a site's is that within a sphere whose radius is about 0.4 of its atom's shortest bond.", "A label such as Cl4 counts that element's sites, in the structure's order.", "The values with spin–orbit coupling rest on a further run, with no atom moved and the spins started along c. All the others leave it out.", "r²SCAN binds monovalent Cu in halides too weakly against divalent Cu and the metal, by 0.3 to 0.5 eV for each Cu atom in our tests against measurement. So it makes the real CuCl, CuBr and CuI unstable, and halides with less Cu too stable.", "Without a U, the gap in r²SCAN+rVV10 of a compound with moments on an open d shell can be several times too narrow."], "caution": "Some of these results are doubtful; see the notes after them.", "values": {"magnetic_order": "antiferromagnetic", "kind_of_order_is_decided_in_this_method": true, "net_moment_μB_per_formula_unit": 0.0, "site_moments_μB": {"Cu": [0.34, -0.34], "Cl4": [0.08, -0.08]}, "with_spin_orbit": {"sizes_of_spin_moments_μB": {"Cu": 0.34}}, "without_it_on_the_same_k_points": {"sizes_of_spin_moments_μB": {"Cu": 0.34}}, "list_of_orders": [{"order": "the ground state's order (spins opposed in none of the Cu–Cu pairs at 3.00 Å, none at 5.29 Å, all at 6.09 Å and all at 6.57 Å)", "energy_meV_per_magnetic_atom": -7.3}, {"order": "spins opposed in none of the Cu–Cu pairs at 3.00 Å, none at 5.29 Å, none at 6.09 Å and all at 6.57 Å", "energy_meV_per_magnetic_atom": -7.3}, {"order": "spins opposed in none of the Cu–Cu pairs at 3.00 Å, all at 5.29 Å, all at 6.09 Å and all at 6.57 Å", "energy_meV_per_magnetic_atom": -7.1}, {"order": "spins opposed in none of the Cu–Cu pairs at 3.00 Å, all at 5.29 Å, none at 6.09 Å and all at 6.57 Å", "energy_meV_per_magnetic_atom": -7.1}, {"order": "parallel spins", "energy_meV_per_magnetic_atom": 0}, {"order": "spins opposed in all of the Cu–Cu pairs at 3.00 Å, none at 5.29 Å, all at 6.09 Å and none at 6.57 Å", "energy_meV_per_magnetic_atom": 56}]}, "structure": {"cell": {"a": 6.085, "b": 6.572, "c": 8.267, "alpha": 75.48, "beta": 80.22, "gamma": 85.65}, "sites": [["Rb", "1a", 0, 0, 0], ["Cu", "2i", 0.4885, 0.5209, 0.8168], ["Hf", "1g", 0, 0.5, 0.5], ["Cl", "2i", 0.0922, 0.5248, 0.7765], ["Cl", "2i", 0.1691, 0.8312, 0.3636], ["Cl", "2i", 0.3584, 0.3053, 0.4439], ["Cl", "2i", 0.484, 0.2391, 0.0298]], "relaxed_in": "r²SCAN+rVV10", "starting_structure": "a calculated one from the Alexandria database"}, "ground_state": {"method": "r²SCAN+rVV10", "program": "dft", "energy_above_hull_meV_per_atom": 40}, "notes_on_the_results": {"notes": ["By their coarse meshes of k-points, the list's energies can be several meV off.", "Spins are parallel out to 5.29 Å, and opposed in all of the Cu–Cu pairs at 6.09 Å and in all at 6.19 Å. The spins form alternating (110) layers, 4.4 Å apart.", "This is the lowest state found from 22 collinear starts. The list's distances and energies, per Cu, are from rougher runs with fewer k-points, on the structure relaxed from parallel spins. With the full k-points, and relaxed only where that promised a gain, this state lies 7.3 meV per Cu below parallel spins. Relaxing this order promised next to no gain, so its structure is the one to which the parallel start relaxed. The list leaves out further states, from 0.0 up. In the list, the state at +56 is a metal."]}}